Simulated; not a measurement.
{"material": "amorphous SiO₂/largely crystalline HfO₂ with an oxide layer of 50% Be and 50% Tm", "family": "dipole layers between amorphous silica and largely crystalline hafnia", "design": {"dopant": "Be", "codopant": "Tm", "share": 50}, "added_cations_1e14_per_cm2": {"Be": 3.63, "Tm": 3.63}, "method": "Learned potentials made this structure. NEP89 quenched the two films, and PET-MAD relaxed them, and then, with every mass set to 25 u, melted the middle of the stack at 5000 K, held it at 3200 K for 4.5 ps, cooled it to 1400 K in 9 ps and then to 100 K, and relaxed it. r²SCAN in our DFT code at 500 eV (PAW, Γ point, dipole correction) then relaxed it for up to 12 steps, towards 0.12 eV/Å. Atoms tagged 0 stayed where the potentials put them, and those tagged 2 moved as one body. The undoped stacks' and crystalline oxides' values were calculated beforehand in our DFT code, with the same PAW files. A threshold shift is the vacuum step of a blank, which is the same stack with a layer of HfO₂, less this stack's. The learned potential is poor for open 4f shells, so it melted Lu in place of Tm, and only the DFT relaxation tells the two apart. There Tm is trivalent, with its 4f electrons held in the core, so their levels are left out of the gap.", "check_against_measurements": "This method missed its check: for six elements, differences between mean shifts were 0.32 V off, where 0.25 was allowed and predicting no change gives 0.44. That supports a large change's direction, and not its size. The other quantities are unchecked. No measured shift was compared for Be. No measured shift was compared for Tm.", "limits": "There is no silicon channel, gate metal or fixed charge, and the layer was put at the interface by hand. The potentials have no explicit long-range electrostatics. PET-MAD's energies favour large dipoles more than r²SCAN's do, so it probably exaggerates differences between layers. The slab's free faces can set its gap. The melt's height is fixed by an assumed volume for each oxide, which the added thickness mostly repeats.", "note": "This is one small glass. Its step scatters from glass to glass by 0.6 to 1.2 V, depending on the layer, so only the mean of many is a prediction. A state's shares are as our DFT code divides it among the atoms, and another division would give other shares.", "caution": "Some of these results are doubtful; see the notes after them.", "zero_of_the_shifts": "The blank only adds HfO₂ to HfO₂, which should shift nothing, yet its vacuum step lies 0.26 ± 0.05 V from that of the stack with no layer, for an unknown cause. So the zero of these shifts is unsure by about that much, and those from the blank were mostly more negative than the measured ones. This layer's mean shift is negative from the blank and positive from the stack with no layer, so the calculation doesn't show which way it moves a threshold.", "threshold_shift_of_all_cells_V": {"mean": -0.06, "standard_error": 0.083, "cells": 127, "mean_from_the_stack_with_no_layer": 0.203}, "r2SCAN": {"vacuum_step_hafnia_less_silica_eV": -1.143, "slab_gap_eV": 3.412, "highest_filled_state_shares": {"Si": 0.02, "O": 0.94, "Hf": 0.02, "Be": 0.01, "Tm": 0.01}, "lowest_empty_state_shares": {"Si": 0.0, "O": 0.38, "Hf": 0.62, "Be": 0.0, "Tm": 0.0}, "threshold_shift_V": -0.017, "largest_force_left_eV_per_angstrom": 0.081, "dopants": {"Be": {"effective_coordination_number": 3.43, "oxygen_bond_angstrom": 1.611, "share_of_its_oxygens_on_Si": 0.33, "share_of_its_oxygens_on_Hf": 0.75}, "Tm": {"effective_coordination_number": 5.61, "oxygen_bond_angstrom": 2.255, "share_of_its_oxygens_on_Si": 0.39, "share_of_its_oxygens_on_Hf": 0.78}}, "Si_O_Si_bridges": 41, "oxygens_on_one_Si": 14, "O_O_bonds": 0}, "structure_from_the_learned_potentials": {"cell_angstrom": [10.5, 10.5, 29.0], "elements": "Si Si O O Si O Si O Si Si O O O O O O Si O O Si O O Si O O O O O Si O O O O Si O O Si Si O O Si O Si Si O O Si Si O O O O O O Si O O O O O O O Si O O Si O Si Si O O Si O O O O O O Hf O Hf O O O Hf O O O O O O O Hf O O Hf O O O Hf O Hf Hf Hf Hf O Hf O Hf Hf O Hf O O O O O Hf O O Hf Hf O O Hf Hf O O O O O O O O O Hf Hf O O O Hf O Hf Hf O O O Be O O Tm O Be Tm O Tm O Be O Be Tm O", "tags": "010100001110000111011110010011111110011000011100010101100011100111101110222111122111211111221222111121221221211221212112212121111211122211211112111111111111111111", "positions_angstrom": [[4.026, 0.804, 6.313], [7.806, 3.609, 12.189], [7.85, 9.579, 5.467], [7.563, 6.618, 10.402], [6.425, 9.243, 6.224], [7.815, 1.216, 8.681], [9.622, 6.257, 6.142], [5.628, 2.714, 8.96], [4.525, 7.608, 10.962], [2.69, 2.514, 11.005], [0.968, 5.517, 11.878], [0.784, 2.546, 5.622], [5.471, 4.987, 5.673], [0.204, 5.222, 5.442], [9.85, 6.064, 7.761], [5.263, 7.583, 9.496], [6.908, 2.072, 9.743], [1.902, 9.699, 9.398], [6.724, 6.075, 7.734], [6.37, 6.398, 9.281], [10.298, 4.386, 9.851], [3.572, 3.737, 10.412], [0.196, 4.169, 11.422], [9.876, 7.841, 5.795], [8.093, 5.905, 5.632], [1.653, 10.464, 11.87], [2.8, 4.302, 5.561], [1.184, 4.244, 7.635], [4.806, 3.413, 15.749], [6.655, 0.988, 10.981], [1.518, 6.261, 9.352], [2.222, 1.807, 9.628], [9.404, 3.877, 12.328], [4.666, 3.991, 9.261], [5.626, 5.101, 9.88], [3.598, 0.368, 7.846], [8.024, 10.09, 8.59], [1.792, 6.521, 10.938], [1.068, 1.063, 13.754], [4.524, 2.376, 6.157], [1.084, 0.961, 5.925], [5.212, 10.276, 5.84], [9.383, 9.387, 6.037], [7.113, 6.582, 11.998], [7.041, 5.022, 12.539], [3.527, 1.646, 12.065], [1.238, 4.073, 6.023], [2.177, 0.593, 8.635], [4.113, 4.438, 7.814], [7.184, 9.88, 12.806], [6.049, 7.687, 5.826], [3.389, 6.465, 11.13], [2.629, 0.649, 5.444], [8.153, 9.58, 10.127], [7.918, 10.471, 11.491], [6.734, 9.429, 7.827], [9.28, 9.691, 7.642], [1.032, 0.646, 7.513], [7.622, 3.246, 10.599], [1.266, 2.972, 11.641], [1.288, 8.003, 11.285], [10.432, 10.447, 5.344], [4.257, 4.004, 6.256], [3.675, 10.475, 14.024], [7.266, 2.498, 13.244], [2.162, 9.302, 10.925], [8.002, 7.242, 13.17], [0.467, 5.274, 8.655], [0.532, 7.172, 15.241], [5.173, 6.758, 14.897], [0.45, 7.888, 16.737], [6.55, 6.152, 6.14], [5.32, 9.92, 22.844], [7.786, 8.501, 21.502], [2.771, 10.044, 22.958], [8.483, 4.548, 16.474], [7.647, 1.518, 17.383], [4.229, 0.271, 18.406], [0.256, 1.184, 15.553], [10.294, 10.072, 23.001], [9.622, 1.497, 22.648], [2.117, 6.816, 15.064], [0.005, 8.363, 20.902], [6.376, 3.692, 18.806], [9.389, 4.835, 22.515], [9.384, 0.392, 12.037], [9.341, 6.372, 18.608], [6.73, 6.558, 19.471], [6.063, 0.247, 15.535], [0.097, 4.941, 20.933], [2.882, 6.702, 22.885], [7.81, 4.649, 21.331], [5.527, 1.775, 18.843], [0.386, 3.16, 22.794], [8.255, 6.527, 22.976], [6.542, 10.106, 21.275], [9.116, 3.507, 18.965], [7.039, 0.494, 19.465], [10.369, 1.165, 20.814], [0.295, 4.883, 18.797], [5.35, 1.445, 21.039], [3.643, 8.916, 18.824], [4.025, 8.384, 22.396], [1.715, 3.156, 21.269], [3.758, 6.8, 16.118], [2.538, 8.411, 20.982], [1.427, 10.107, 21.351], [8.951, 0.222, 15.291], [4.077, 1.197, 22.649], [9.152, 1.423, 18.837], [1.339, 6.62, 19.216], [9.447, 8.176, 22.553], [0.195, 6.587, 22.857], [4.985, 8.774, 20.561], [2.616, 4.949, 21.041], [3.883, 4.557, 16.599], [5.603, 1.888, 23.656], [4.792, 4.952, 18.861], [3.904, 3.206, 19.13], [8.473, 3.107, 23.357], [6.751, 6.476, 21.458], [7.851, 5.039, 18.296], [7.861, 1.017, 21.927], [0.878, 4.348, 16.982], [4.145, 5.084, 22.55], [8.625, 9.007, 14.102], [4.121, 6.872, 18.345], [10.475, 8.352, 14.232], [6.262, 4.006, 15.436], [3.301, 3.161, 22.719], [3.566, 8.834, 16.71], [5.151, 5.17, 20.848], [6.086, 8.765, 17.909], [5.374, 6.913, 22.832], [2.555, 1.293, 21.127], [1.508, 6.611, 21.287], [7.4, 9.874, 16.982], [5.664, 7.312, 12.055], [5.833, 4.44, 23.336], [1.302, 3.2, 19.341], [4.021, 0.216, 15.971], [2.246, 1.164, 16.215], [0.043, 8.259, 18.571], [6.662, 2.954, 22.417], [9.943, 2.927, 15.223], [4.336, 2.572, 14.476], [9.103, 9.712, 18.274], [0.349, 0.583, 12.464], [6.303, 6.01, 17.241], [7.815, 8.264, 15.725], [7.852, 2.533, 15.463], [1.643, 9.534, 19.081], [10.104, 4.477, 15.87], [7.145, 6.078, 15.197], [10.095, 5.872, 15.113], [5.375, 1.119, 13.21], [4.75, 2.193, 16.898], [2.534, 0.655, 13.12], [0.09, 1.462, 17.596], [6.112, 7.274, 18.206], [2.35, 2.807, 17.564], [3.763, 9.029, 11.162]]}, "structure_after_r2SCAN": {"cell_angstrom": [10.5, 10.5, 29.0], "elements": "Si Si O O Si O Si O Si Si O O O O O O Si O O Si O O Si O O O O O Si O O O O Si O O Si Si O O Si O Si Si O O Si Si O O O O O O Si O O O O O O O Si O O Si O Si Si O O Si O O O O O O Hf O Hf O O O Hf O O O O O O O Hf O O Hf O O O Hf O Hf Hf Hf Hf O Hf O Hf Hf O Hf O O O O O Hf O O Hf Hf O O Hf Hf O O O O O O O O O Hf Hf O O O Hf O Hf Hf O O O Be O O Tm O Be Tm O Tm O Be O Be Tm O", "tags": "010100001110000111011110010011111110011000011100010101100011100111101110222111122111211111221222111121221221211221212112212121111211122211211112111111111111111111", "positions_angstrom": [[4.026, 0.804, 6.313], [7.815, 3.744, 12.114], [7.85, 9.579, 5.467], [7.587, 6.736, 10.317], [6.425, 9.243, 6.224], [7.815, 1.216, 8.681], [9.622, 6.257, 6.142], [5.628, 2.714, 8.96], [4.52, 7.654, 10.938], [2.685, 2.555, 10.959], [0.989, 5.533, 11.872], [0.784, 2.546, 5.622], [5.471, 4.987, 5.673], [0.204, 5.222, 5.442], [9.85, 6.064, 7.761], [5.221, 7.598, 9.455], [6.933, 2.125, 9.714], [1.885, 9.731, 9.43], [6.724, 6.075, 7.734], [6.358, 6.438, 9.262], [10.28, 4.408, 9.845], [3.584, 3.776, 10.397], [0.209, 4.199, 11.405], [9.876, 7.841, 5.795], [8.093, 5.905, 5.632], [1.615, 10.458, 11.921], [2.8, 4.302, 5.561], [1.184, 4.244, 7.635], [4.704, 3.794, 15.632], [6.644, 1.085, 10.96], [1.537, 6.248, 9.347], [2.235, 1.842, 9.584], [9.418, 3.896, 12.299], [4.688, 4.013, 9.256], [5.651, 5.125, 9.874], [3.598, 0.368, 7.846], [8.024, 10.09, 8.59], [1.81, 6.536, 10.928], [0.986, 1.22, 13.707], [4.524, 2.376, 6.157], [1.084, 0.961, 5.925], [5.212, 10.276, 5.84], [9.383, 9.387, 6.037], [7.188, 6.758, 11.92], [7.16, 5.204, 12.46], [3.488, 1.679, 12.028], [1.238, 4.073, 6.023], [2.177, 0.593, 8.635], [4.113, 4.438, 7.814], [7.0, 10.028, 12.801], [6.049, 7.687, 5.826], [3.404, 6.498, 11.138], [2.629, 0.649, 5.444], [8.103, 9.614, 10.146], [7.809, 10.509, 11.491], [6.734, 9.429, 7.827], [9.28, 9.691, 7.642], [1.032, 0.646, 7.513], [7.647, 3.324, 10.535], [1.267, 3.004, 11.587], [1.281, 8.009, 11.268], [10.432, 10.447, 5.344], [4.257, 4.004, 6.256], [3.594, 10.703, 14.069], [7.208, 2.693, 13.183], [2.148, 9.32, 10.955], [8.034, 7.511, 13.066], [0.467, 5.274, 8.655], [0.491, 7.581, 15.155], [5.11, 7.244, 14.823], [0.356, 8.337, 16.631], [6.55, 6.152, 6.14], [5.153, 10.414, 22.761], [7.618, 8.995, 21.419], [2.603, 10.538, 22.874], [8.386, 4.987, 16.374], [7.613, 1.931, 17.255], [4.094, 0.69, 18.359], [0.174, 1.579, 15.475], [10.126, 10.566, 22.917], [9.454, 1.991, 22.564], [2.068, 7.22, 14.992], [-0.169, 8.835, 20.815], [6.261, 4.128, 18.731], [9.221, 5.329, 22.432], [9.29, 0.27, 12.164], [9.212, 6.846, 18.498], [6.602, 6.994, 19.379], [5.967, 0.668, 15.442], [-0.07, 5.441, 20.846], [2.714, 7.195, 22.802], [7.642, 5.143, 21.248], [5.365, 2.235, 18.787], [0.218, 3.654, 22.711], [8.087, 7.021, 22.892], [6.374, 10.599, 21.191], [9.003, 3.974, 18.863], [6.901, 1.008, 19.404], [10.209, 1.669, 20.731], [0.177, 5.367, 18.708], [5.182, 1.939, 20.956], [3.455, 9.344, 18.759], [3.858, 8.878, 22.313], [1.547, 3.65, 21.185], [3.702, 7.219, 16.04], [2.37, 8.904, 20.898], [1.259, 10.601, 21.268], [8.892, 0.566, 15.206], [3.909, 1.691, 22.565], [9.055, 1.88, 18.717], [1.219, 7.109, 19.128], [9.28, 8.67, 22.469], [0.027, 7.081, 22.773], [4.834, 9.232, 20.486], [2.448, 5.443, 20.958], [3.778, 4.96, 16.448], [5.435, 2.382, 23.573], [4.697, 5.407, 18.784], [3.77, 3.68, 19.043], [8.305, 3.601, 23.273], [6.584, 6.97, 21.375], [7.737, 5.48, 18.204], [7.693, 1.511, 21.844], [0.766, 4.818, 16.906], [3.977, 5.578, 22.467], [8.614, 9.332, 14.002], [4.032, 7.316, 18.281], [10.48, 8.741, 14.106], [6.154, 4.412, 15.326], [3.134, 3.655, 22.636], [3.42, 9.244, 16.685], [4.999, 5.642, 20.772], [6.027, 9.192, 17.768], [5.206, 7.407, 22.749], [2.388, 1.786, 21.044], [1.341, 7.105, 21.204], [7.34, 10.283, 16.826], [5.7, 7.394, 11.991], [5.666, 4.934, 23.253], [1.177, 3.702, 19.257], [3.92, 0.621, 15.972], [2.167, 1.603, 16.119], [-0.101, 8.714, 18.457], [6.495, 3.448, 22.334], [9.89, 3.332, 15.152], [4.301, 2.866, 14.392], [8.994, 10.186, 18.178], [0.298, 0.505, 12.528], [6.167, 6.424, 17.156], [7.771, 8.632, 15.637], [7.768, 2.962, 15.378], [1.471, 10.003, 18.99], [10.024, 4.912, 15.784], [7.058, 6.49, 15.114], [10.04, 6.294, 15.022], [5.339, 1.283, 13.239], [4.656, 2.615, 16.83], [2.476, 0.783, 13.109], [0.04, 1.927, 17.521], [5.979, 7.713, 18.109], [2.217, 3.266, 17.468], [3.752, 9.067, 11.162]]}, "notes_on_the_results": {"known_limit": "Where our DFT code holds a lanthanide's 4f shell in the core, it uses pslibrary's PAW files with an added f projector. That projector was set by agreement with VASP, so a repeat in VASP isn't wholly independent. "}, "run_times": ["melt and quench of 2 cells with the learned potential PET-MAD, 64 runs (162 atoms): 2,083 to 5,245 s each on 4 vCPUs (AMD EPYC, Intel Xeon).", "r²SCAN relaxation in our DFT code, 128 runs (162 atoms): 116 to 1,040 s each on 16 vCPUs (AMD EPYC, Intel Xeon).", "HSE06 single point in our DFT code, 4 runs (162 atoms): 441 to 1,067 s each on 16 vCPUs (AMD EPYC, Intel Xeon)."]}